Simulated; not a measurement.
{"fragment": "Al(CH3)Cl", "formula": "AlCH3Cl", "face": "Mo(111)", "about": "Part of a network of reactions for the thermal atomic layer deposition of Mo on itself. The slab was cut from the crystal at rev-vdW-DF2's lattice (a = 3.149 Å), and is 9.7 Å thick, with its lowest 50% of atoms held. In rev-vdW-DF2 its surface energy is 8% above that of the lowest face that was tried, (110). In rev-vdW-DF2's tests of this slab with Cl, CO and an adatom, a finer k-mesh than the energies' moved an energy of adsorption by up to 0.03 eV (1.5%), a wider cell (where the site was the same) by 0.010 eV (0.6%), and more held layers by 0.06 eV (3.7%), where the percentages are of those energies' mean size.", "method": "Plane-wave PAW DFT. rev-vdW-DF2 made the structures and vibrations, from starts that learned potentials proposed, and r²SCAN+rVV10, optB88-vdW and RPBE are single points on those structures. optB88-vdW is close kin to rev-vdW-DF2, so their agreement shows little, and RPBE has no dispersion, so it binds large fragments too weakly. A star marks what is adsorbed. Each fragment is alone in its cell on a clean face, where a film that grows is crowded and rough. Energies are electronic, with no zero-point energy unless they say so. The slab is Mo84, with its lowest 42 atoms held, in a cell of 1.20 nm² by 27.5 Å, with a dipole correction. Its k-mesh is 2×2 shifted for structures and 3×3 shifted for energies, which are extrapolated from a Gaussian smearing of 0.2 eV. Each energy had a search for lower electronic states. rev-vdW-DF2's also tested for a magnet, and the other methods have spin only where it found one. Free molecules and solids were relaxed in rev-vdW-DF2 too, in cells and meshes of their own, and each method has one cutoff for them and the slab. Atoms count as bonded within 1.22 times the sum of their covalent radii plus 0.1 Å, and hollows of different stacking aren't told apart. Wavenumbers are with the slab held still, so by the reduced mass the stretch of a bond to one of its atoms is too low, by up to about half where that atom is much the lighter.", "search": "The learned potential PET-MAD relaxed 112 starts, which were made by docking it at random sites. It then tried 64 changes to the lowest. Another learned potential relaxed 144 more starts. DFT relaxed 5 of the proposed structures.", "known_errors": ["Against 9 binding energies of H, O and small molecules on Ru, Rh and Ir, derived from measurements, the mean absolute error was 0.33 eV (29% of the mean size) in rev-vdW-DF2, 0.49 (43%) in r²SCAN+rVV10, 0.33 (29%) in optB88-vdW and 0.29 (25%) in RPBE. In rev-vdW-DF2, all of them were too strong. RPBE's error is mostly that of NH₃ and two alkanes, which it binds too weakly or not at all. In rev-vdW-DF2, 7 differences between them of over 0.2 eV (0.61 on average) were 25% off, and 100% had the right sign. So rev-vdW-DF2 missed our pass mark (0.2 eV and 25%, with differences under 50% off and 85% right in sign). Trends between faces are barely tested. No measured case had a halogen, a precursor or a large ligand, or was on Mo or a compound.", "In all 26 whole reactions that were checked against tabulated enthalpies (of metal halides, carbonyls and RuO₄), all four methods put the way from the gaseous precursor to the film too far uphill, by a mean 1.6 to 1.9 eV a molecule (47% to 57% of the mean size). Their spread doesn't show this error, and how it's shared among the steps is unknown.", "A random 75 early fragments were searched again, about three times as hard and from another seed. In rev-vdW-DF2 that found a state over 0.1 eV lower (3% of a mean formation energy) in 6 of them, by at most 0.8 eV. The larger ones among them had had about 50 to 65 starts on PET-MAD, where later ones have 112."], "first_starts_that_became_something_else_on_PET-MAD": {"Al(CH3)* + Cl*": 47, "AlCl* + CH3*": 2}, "formation_energy_eV": {"reaction": "Al(solid) + CH4(g) + HCl(g) → Al(CH3)Cl* + H2(g)", "rev-vdW-DF2": -3.09, "r²SCAN+rVV10": -3.4, "optB88-vdW": -3.15, "RPBE": -2.25, "range": "1.15 eV, 39% of their mean size (0.31 eV without RPBE)", "signs": "agree"}, "in_rev-vdW-DF2": {"bonded": "Al to 7 Mo; C to 1 Mo; Cl to 1 Mo", "bonds_to_the_slab_Å": {"Al1–Mo(s)": [2.65, 2.68, 2.78, 2.92, 3.01, 3.14, 3.18], "C2–Mo(s)": [2.29], "Cl6–Mo(s)": [2.5]}, "own_bonds_Å": {"Al1–C2": 2.18, "C2–H3": 1.1, "C2–H4": 1.12, "C2–H5": 1.1, "Al1–Cl6": 2.36}, "bader_charge_e": -0.14, "bader_charges_e": {"Al1": 1.24, "C2": -0.7, "H3": 0.03, "H4": 0.01, "H5": 0.03, "Cl6": -0.75}, "work_function_eV": {"clean": 4.27, "with_it": 4.24}, "d_band_centre_of_the_bonded_atoms_when_clean_eV": -0.17, "largest_move_of_a_slab_atom_Å": 0.13, "wavenumbers_cm-1": "64 102 120 174 198 210 220 283 325 415 522 603 1167 1351 1372 2817 2925 2961", "poses_and_their_eV_above_it_on_the_structures_mesh": [["Al to 7 Mo; C to 1 Mo; Cl to 1 Mo", 0.0], ["Al to 7 Mo; C to 1 Mo; Cl to 1 Mo", 0.02]], "structure_Å": "Al1 0.00 0.00 1.08; C2 -1.15 -1.40 2.30; H3 -2.16 -1.11 2.66; H4 -1.06 -2.51 2.27; H5 -0.44 -1.11 3.09; Cl6 -0.54 1.84 2.46; Mo(s) -0.02 0.13 -1.57; Mo(s) -2.50 0.61 -0.71; Mo(s) 1.67 2.04 -0.69; Mo(s) 0.83 -2.28 -0.69; Mo(s) -1.72 -1.82 0.12; Mo(s) -0.89 2.60 0.10; Mo(s) 2.54 -0.36 0.00"}, "doubts": ["Some of these results are doubtful; see the notes after them."], "notes_on_the_results": {"doubts": ["In DFT 1 of its 5 starts didn't stay whole, and the lowest of those became Al(CH3)* + Cl*, so this minimum may be a high and short-lived one, whose energy is no guide to how strongly the face binds it."]}, "run_times": ["a search for a fragment's poses with the learned potential PET-MAD (90 atoms): 469 s on 16 vCPUs (AMD EPYC).", "relaxations with a learned potential, and not DFT (90 atoms): 18 s on one shared H100.", "rev-vdW-DF2 relaxation of a slab, 6 runs (84 to 90 atoms): 71 to 1,133 s each on 16 vCPUs (AMD EPYC, Intel Xeon).", "rev-vdW-DF2 single point on a slab, with a search for lower electronic states, 3 runs (84 to 90 atoms): 73 to 896 s each on 16 vCPUs (AMD EPYC, Intel Xeon).", "r²SCAN+rVV10 single point on a slab, with a search for lower electronic states, 2 runs (84 to 90 atoms): 220 to 861 s each on 16 vCPUs (AMD EPYC, Intel Xeon).", "optB88-vdW single point on a slab, with a search for lower electronic states, 2 runs (84 to 90 atoms): 70 to 106 s each on 16 vCPUs (AMD EPYC).", "RPBE single point on a slab, with a search for lower electronic states, 2 runs (84 to 90 atoms): 68 to 80 s each on 16 vCPUs (AMD EPYC).", "rev-vdW-DF2 force constants of an adsorbate by finite differences in the DFT code (90 atoms): 2,187 s on 16 vCPUs (Intel Xeon)."]}